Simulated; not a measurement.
{"formula": "Y3Fe2Ga3O12", "space_group": "Ia-3d", "property": "effective masses", "method": {"name": "r²SCAN+U without spin–orbit coupling or phonons, as the bare bands' conductivity masses, averaged over each edge's carriers at 300 K", "program": "The DFT code and BoltzTraP2 26.3.1"}, "notes": ["The distance to the next band is the least at one k-point, among the states within 0.1 eV of the edge.", "The masses are averaged over magnetic domains.", "The moments are held in their order, which a real crystal may have lost at 300 K. Another order, even of nearly the same energy, can halve or double a heavy mass.", "These masses can depend strongly on the U, and with the same U two codes differed by a quarter in one of our tests. Real carriers in such a crystal may hop as small polarons, which are left out.", "The remaining notes are on the crystal's structure and ground state.", "In our tests on oxides, the gap in r²SCAN with a U missed measured ones by 0.5 eV on average, and was about as often too wide as too narrow.", "r²SCAN+U can choose the wrong magnetic order, or give one to a crystal that really has none."], "caution": "Some of these results are doubtful; see the notes after them.", "structure": {"cell": {"a": 12.343}, "sites": [["Y", "24c", 0.125, 0, 0.25], ["Fe", "16a", 0, 0, 0], ["Ga", "24d", 0.375, 0, 0.25], ["O", "96h", 0.0278, 0.0569, 0.6517]], "relaxed_in": "r²SCAN+U (U = 2.5 eV on Fe)", "starting_structure": "a calculated one from the Materials Project"}, "values": {"electron_mass_mₑ": 13, "electron_density_of_states_mass_mₑ": 6.3, "effective_density_of_conduction_states_at_300_K_per_cm3": 4e+20, "conduction_bottom_at": "Γ", "distance_to_the_next_conduction_band_of_its_spin_eV": 0.0, "hole_mass_mₑ": 7.9, "hole_density_of_states_mass_mₑ": 16, "effective_density_of_valence_states_at_300_K_per_cm3": 1.6e+21, "valence_top_at": "N", "distance_to_the_next_valence_band_of_its_spin_eV": 0.0}, "ground_state": {"method": "r²SCAN+U", "program": "dft", "energy_above_hull_meV_per_atom": 0, "magnetic_order": "antiferromagnetic"}, "notes_on_the_results": {"notes": ["The valence band comes within 0.02 eV of its top at Γ too."], "on_the_method": {"known_error": "We have no test on magnets or on bands as narrow as its electrons' and holes', whose masses depend strongly on the functional and the U, and whose real carriers often hop as small polarons."}}, "run_times": {"this_property": ["r²SCAN+U single point with band energies, 10 runs (80 atoms, 4×4×4 k-mesh, spin-polarised): from 2.1 min (bands at 14 k-points) to 11 min (bands at 108 k-points) on 16 vCPUs, summing to 64 min.", "BoltzTraP2, band interpolation and Boltzmann transport (80 atoms, 40 bands, 341 irreducible k-points): 8 s on 4 vCPUs (Intel Xeon).", "Together these used 17 vCPU-hours."]}}